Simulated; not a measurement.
{"formula": "Sr2SnSe3F2", "space_group": "Pnma", "property": "a calculation that gave no result", "of": {"calculation": "a core-hole calculation", "settings": {"element": "Sr", "functional": "hse06"}}, "method": {"name": "a core-hole calculation in HSE06, for the crystal as relaxed in r²SCAN", "program": "dft"}, "notes": ["The remaining notes are on the crystal's structure and ground state.", "The gap in r²SCAN is typically 20 to 30% too narrow, by our tests.", "With spin–orbit coupling a gap in r²SCAN is usually too narrow, so it needn't be nearer the real one than the gap without."], "caution": "The crystal's structure or ground state is in some doubt; see the notes after the results.", "structure": {"cell": {"a": 6.154, "b": 19.469, "c": 6.141}, "sites": [["Sr", "8d", 0.2458, 0.0688, 0.0042], ["Sn", "4c", 0.3517, 0.25, 0.4205], ["Se", "4c", 0.263, 0.25, 0.009], ["Se", "8d", 0.2418, 0.1301, 0.5122], ["F", "8d", 0.0013, 0.0007, 0.7465]], "relaxed_in": "r²SCAN", "starting_structure": "a measured one from the Crystallography Open Database"}, "ground_state": {"method": "r²SCAN", "program": "dft", "energy_above_hull_meV_per_atom": 0, "magnetic_order": "none"}, "notes_on_the_results": {"notes": ["The supercell needed more memory than a run is given here.", "The remaining notes are on the crystal's structure and ground state.", "The ground state's band edges weren't searched for again with spin–orbit coupling, so its gap with that may be too wide."]}, "run_times": {"this_calculation": ["HSE06 single point (32 atoms, 16 k-points): 62 s on 16 vCPUs (AMD EPYC).", "r²SCAN DFPT permittivity and Born charges with their ground state (32 atoms, 32 k-points, further k-points of its own for the field's response): 1.9 min on 16 vCPUs (AMD EPYC).", "pydefect, image-charge correction: 2 s on 4 vCPUs (AMD EPYC).", "HSE06 ΔSCF core-level binding energy from a ground state and a spin-polarised core-hole run, out of memory (128 atoms, 4 k-points): 76 s on 16 vCPUs (AMD EPYC).", "Together these used 68 vCPU-minutes."]}}